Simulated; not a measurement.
{"formula": "SrLaC4", "space_group": "C2/m", "property": "plasma frequency and Fermi velocity", "method": {"name": "r²SCAN", "program": "The DFT code and BoltzTraP2 26.3.1", "known_error": "In our tests on 28 metals, its plasma frequencies missed the measured ones by 13% in the median and were mostly too high, most of all in the magnets Fe and FeSn, at 1.7 and 2.6 times the measured."}, "notes": ["BoltzTraP2 interpolated the bands from 518 irreducible k-points. The sums over the Fermi surface are at 300 K, without spin–orbit coupling. The plasma frequency is Drude's, unscreened. All electrons are taken to have one mean free path λ, which isn't calculated. Correlations that make electrons heavier are left out."], "values": {"plasma_frequency_eV": 3.59, "rms_fermi_velocity_1e5_m_per_s": 6.87, "resistivity_times_mean_free_path_1e-16_ohm_m2": 27.2, "lowest_plasma_frequency_eV": 2.63, "highest_plasma_frequency_eV": 4.25, "resistivity_times_mean_free_path_along_best_axis_1e-16_ohm_m2": 21.0, "resistivity_times_mean_free_path_along_worst_axis_1e-16_ohm_m2": 44.6}, "structure": {"cell": {"a": 7.728, "b": 4.004, "c": 7.845, "beta": 117.9}, "sites": [["Sr", "2a", 0, 0, 0], ["La", "2d", 0, 0.5, 0.5], ["C", "4i", 0.197, 0, 0.7879], ["C", "4i", 0.2921, 0, 0.6924]], "relaxed_in": "r²SCAN", "starting_structure": "a calculated one from the Alexandria database"}, "ground_state": {"method": "r²SCAN", "program": "dft", "energy_above_hull_meV_per_atom": 25, "magnetic_order": "none"}, "notes_on_the_results": {"notes": ["The plasma frequency is 4.25 eV at 10° from a, 3.69 along b and 2.63 at 10° from the normal to the ab plane, with a root mean square of 3.59. On their own k-mesh, these sums have 0.19 states per eV and atom at the Fermi level.", "The resistivity times λ is 21.0 × 10⁻¹⁶ Ω m² at 11° from a, 24.9 along b and 44.6 at 11° from the normal to the ab plane, with a harmonic mean of 27.2."]}, "run_times": {"this_property": ["r²SCAN single point with band energies (6 atoms, 450 k-points, bands at 202 k-points): 11 s on 4 vCPUs (Intel Xeon).", "r²SCAN single point with band energies, 2 runs (6 atoms, 450 k-points): 6 s (bands at 518 k-points) and 8 s (bands at 320 k-points) on 16 vCPUs (AMD EPYC).", "BoltzTraP2, band interpolation and Boltzmann transport, 2 runs (6 atoms, 2 bands): 5 s (202 irreducible k-points) and 6 s (518 irreducible k-points) on 4 vCPUs (AMD EPYC).", "Together these used 5.2 vCPU-minutes."]}}